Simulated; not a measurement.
{"formula": "Bi4Sb2S9", "space_group": "C2/c", "property": "effective masses", "method": {"name": "r²SCAN+rVV10 without spin–orbit coupling or phonons, as the bare bands' conductivity masses, averaged over each edge's carriers at 300 K", "program": "The DFT code and BoltzTraP2 26.3.1", "known_error": "Without spin–orbit coupling, masses in compounds of Tl, Pb, Bi, Po or At can be far off, and in our tests on two lead chalcogenides were about four times the measured ones or more."}, "notes": ["A carrier's mass is the harmonic mean over directions.", "The distance to the next band is the least at one k-point, among the states within 0.1 eV of the edge.", "Spin–orbit coupling on its heavy atoms can change the masses markedly.", "Coordinates of k are in the reciprocal axes of the conventional cell.", "The remaining notes are on the crystal's structure and ground state.", "Without spin–orbit coupling, the gap in r²SCAN+rVV10 of a compound of Pb, Bi or Po can be far wider than the real one, as it is in PbTe and Bi₂Te₃.", "With spin–orbit coupling a gap in r²SCAN+rVV10 is usually too narrow, so it needn't be nearer the real one than the gap without."], "caution": "The crystal's structure or ground state is in some doubt; see the notes after the results.", "values": {"electron_mass_mₑ": 0.32, "electron_masses_by_direction_mₑ": {"along b": 0.17, "at 7° from [10−1]": 0.43, "at 23° from a": 0.95}, "electron_density_of_states_mass_mₑ": 0.59, "effective_density_of_conduction_states_at_300_K_per_cm3": 1.1e+19, "conduction_bottom_at": "near k = (0.94, 0, −0.21)", "distance_to_the_next_conduction_band_eV": 0.05, "hole_mass_mₑ": 1.2, "hole_masses_by_direction_mₑ": {"at 9° from [101]": 0.75, "along b": 1.6, "at 19° from [10−1]": 2.3}, "hole_density_of_states_mass_mₑ": 1.8, "effective_density_of_valence_states_at_300_K_per_cm3": 6.1e+19, "valence_top_at": "near k = (0, 0.1, 0)", "distance_to_the_next_valence_band_eV": 0.0}, "structure": {"cell": {"a": 11.401, "b": 7.698, "c": 18.958, "beta": 88.01}, "sites": [["Bi", "8f", 0.166, 0.0097, 0.4803], ["Bi", "8f", 0.163, 0.0125, 0.6793], ["Sb", "8f", 0.0095, 0.5002, 0.8457], ["S", "4e", 0, 0.7368, 0.25], ["S", "8f", 0.0174, 0.1599, 0.0731], ["S", "8f", 0.1506, 0.3332, 0.2657], ["S", "8f", 0.1582, 0.2522, 0.5791], ["S", "8f", 0.1767, 0.3496, 0.9035]], "relaxed_in": "r²SCAN+rVV10", "starting_structure": "a calculated one from the Alexandria database"}, "ground_state": {"method": "r²SCAN+rVV10", "program": "dft", "energy_above_hull_meV_per_atom": 75, "magnetic_order": "none"}, "notes_on_the_results": {"notes": ["The remaining notes are on the crystal's structure and ground state.", "The ground state's band edges weren't searched for again with spin–orbit coupling, so its gap with that may be too wide."]}, "run_times": {"this_property": ["r²SCAN+rVV10 single point with band energies, 7 runs (30 atoms, 15 k-points): from 10 s (bands at 1 k-point) to 2.3 min (bands at 259 k-points) on 16 vCPUs (AMD EPYC), summing to 9.9 min.", "BoltzTraP2, band interpolation and Boltzmann transport (30 atoms, 10 bands, 666 irreducible k-points): 12 s on 4 vCPUs (AMD EPYC).", "Together these used 2.6 vCPU-hours."]}}